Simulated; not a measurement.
{"formula": "NaAsF6", "space_group": "R-3", "property": "infrared spectrum", "method": {"name": "r²SCAN, from the harmonic vibrations at Γ and the Born charges", "program": "dft", "known_error": "In our tests of r²SCAN on 200 measured infrared and Raman lines of 41 crystals, half of the frequencies were within 1.6% and nine in ten within 7%, soft ones worst, but no intensity was compared with a measurement."}, "notes": ["By symmetry, the optical modes are 3Ag + 3Eg, seen in Raman spectra alone; and 4Au + 4Eu, seen in infrared spectra alone.", "Only a few kinds of bond are examined in naming a mode's motion, so it may also stretch others.", "The lines are at their harmonic, transverse frequencies. Stability away from Γ wasn't calculated. Intensities are areas, averaged over directions and for a mole of the formula as it's written. A relative one has the largest as 100, and is null where symmetry forbids the line. Brackets give the direction of the field that is absorbed. Only the main shares of the kinetic energy are given.", "The remaining notes are on the crystal's structure and ground state.", "The gap of a halide in r²SCAN is typically 25 to 35% too narrow, by our tests."], "structure": {"cell": {"a": 5.154, "c": 14.157}, "sites": [["Na", "3a", 0, 0, 0], ["As", "3b", 0, 0, 0.5], ["F", "18f", 0.0112, 0.2806, 0.571]], "relaxed_in": "r²SCAN", "starting_structure": "a calculated one from the Materials Project"}, "values": {"infrared_active_lines": 8, "strongest_line_cm-1": 676, "its_intensity_km_per_mol": 615, "total_intensity_km_per_mol": 1465, "highest_polar_longitudinal_frequency_cm-1": 745, "lines": [{"frequency_cm-1": 85, "symmetry": "Eg", "relative_intensity": null, "raman_active": true, "kinetic_energy": "F 100%", "motion": "turns AsF₆ groups"}, {"frequency_cm-1": 107, "symmetry": "Ag", "relative_intensity": null, "raman_active": true, "kinetic_energy": "F 100%", "motion": "turns AsF₆ groups"}, {"frequency_cm-1": 180, "symmetry": "Eu (⊥ c)", "relative_intensity": 21, "raman_active": false, "kinetic_energy": "Na 80%, F 17%"}, {"frequency_cm-1": 182, "symmetry": "Au (∥ c)", "relative_intensity": 12, "raman_active": false, "kinetic_energy": "Na 72%, F 27%"}, {"frequency_cm-1": 239, "symmetry": "Eu (⊥ c)", "relative_intensity": 2, "raman_active": false, "kinetic_energy": "F 92%", "motion": "bends AsF₆ groups"}, {"frequency_cm-1": 261, "symmetry": "Au (∥ c)", "relative_intensity": 4, "raman_active": false, "kinetic_energy": "F 85%", "motion": "bends AsF₆ groups"}, {"frequency_cm-1": 361, "symmetry": "Ag", "relative_intensity": null, "raman_active": true, "kinetic_energy": "F 100%", "motion": "bends AsF₆ groups"}, {"frequency_cm-1": 363, "symmetry": "Eg", "relative_intensity": null, "raman_active": true, "kinetic_energy": "F 100%", "motion": "bends AsF₆ groups"}, {"frequency_cm-1": 378, "symmetry": "Au (∥ c)", "relative_intensity": 12, "raman_active": false, "kinetic_energy": "F 63%, As 35%", "motion": "bends AsF₆ groups"}, {"frequency_cm-1": 382, "symmetry": "Eu (⊥ c)", "relative_intensity": 37, "raman_active": false, "kinetic_energy": "F 64%, As 34%", "motion": "bends AsF₆ groups"}, {"frequency_cm-1": 568, "symmetry": "Eg", "relative_intensity": null, "raman_active": true, "kinetic_energy": "F 100%", "motion": "stretches As–F antisymmetrically"}, {"frequency_cm-1": 676, "symmetry": "Eu (⊥ c)", "relative_intensity": 100, "raman_active": false, "kinetic_energy": "F 73%, As 27%", "motion": "stretches As–F antisymmetrically"}, {"frequency_cm-1": 679, "symmetry": "Ag", "relative_intensity": null, "raman_active": true, "kinetic_energy": "F 100%", "motion": "stretches As–F symmetrically"}, {"frequency_cm-1": 685, "symmetry": "Au (∥ c)", "relative_intensity": 50, "raman_active": false, "kinetic_energy": "F 71%, As 29%", "motion": "stretches As–F antisymmetrically"}]}, "ground_state": {"method": "r²SCAN", "program": "dft", "energy_above_hull_meV_per_atom": 0, "magnetic_order": "none"}, "notes_on_the_results": {"notes": ["The Born charges, as means over directions and each element's atoms, are 1.14 for Na, 3.82 for As and −0.83 for F. A line's dipole needn't follow from the mean Born charges, since their principal values run from −1.28 to −0.58 for F."]}, "run_times": {"this_property": ["r²SCAN DFPT Γ-point phonons, permittivity and Born charges with their ground state (8 atoms, 98 k-points, further k-points of its own for the field's response): 13 s on 16 vCPUs (AMD EPYC)."]}}